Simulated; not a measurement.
{"formula": "AuNp(PO4)2", "space_group": "P-1", "property": "relaxed structure and formation energy", "method": {"name": "r²SCAN", "program": "dft", "known_error": "On compounds of Pa to Cm in our tests, with or without rVV10, it missed over 50 measured formation enthalpies by 0.07 to 0.08 eV per atom and 147 volumes by 2.2% on average."}, "notes": ["DFT took every step of the relaxation. No distortion of lower symmetry was looked for, except any that an order of spins or orbitals brings, so the crystal may be unstable against one.", "The values with spin–orbit coupling rest on a further run, with no atom moved and the spins started along c. All the others leave it out. With Pa to Cm we haven't tested the coupling's effect on the formation energy against measurement, and it can differ much between functionals and between programs.", "The hull is built from a list of measured and predicted phases of these elements, in the same method. Most of those were relaxed by a learned potential and then loosely by DFT, which in a few left the potential's cell as it was.", "In our tests the cohesive energies of 22 transition metals missed by 0.4 eV per atom on average, and a compound carries its elements' errors in proportion.", "In our tests the cohesive energies of Th to Cm missed by up to 1 eV per atom.", "A label such as O1 counts that element's sites, in the structure's order.", "Our list of phases has no other structure of this formula, so none was compared.", "A partly filled 5f shell has several states in r²SCAN, and a calculation can end in one that is up to 0.1 eV per atom above the lowest, with another gap and another ranking of the magnetic orders. An order of the 5f electrons can distort a crystal far more here than it really does: in our tests it strained a cubic one by 3.5%.", "The moments on neptunium are the spins alone, without the orbital moment, which opposes the spin and is usually as large or larger. The real moments on neptunium, and their order, may be quite different, or they may vanish.", "Neptunium has no stable isotope, so this crystal is radioactive.", "Its two gaps alone don't show whether spin–orbit coupling has inverted the bands.", "With spin–orbit coupling a gap in r²SCAN is usually too narrow, unless the bands are inverted, so it needn't be nearer the real one than the gap without.", "r²SCAN can choose the wrong magnetic order, or give one to a crystal that really has none."], "caution": "Some of these results are doubtful; see the notes after them.", "values": {"formation_energy_eV_per_atom": -2.287, "energy_above_hull_meV_per_atom": 84, "cohesive_energy_eV_per_atom": 5.39, "band_gap_eV": 0.6, "gap_is_direct": false, "least_direct_gap_eV": 0.62, "density_g_per_cm3": 4.97, "volume_Å3_per_atom": 17.39, "magnetic_order": "ferromagnetic", "kind_of_order_is_decided_in_this_method": false, "net_moment_μB_per_formula_unit": 2.0, "formation_energy_with_spin_orbit_eV_per_atom": -2.297, "band_gap_with_spin_orbit_eV": 0.37, "dimensions_of_bonding": 3, "is_polar": false, "nearest_neighbours_Å": {"P–O": 1.5, "Au–O": 2.0, "Np–O": 2.13}, "neighbours": {"Au": "2 O at 2.00 Å (180° apart)", "Np": "6 O (2 at 2.13, 2 at 2.14 and 2 at 2.16 Å) [NpO₆ octahedron, angles 86 to 94°]", "P": "4 O (1 at 1.50, 1 at 1.54 and 2 at 1.55 Å)", "O1, O3 and O4": "1 P at 1.54 to 1.55 Å and 1 Np at 2.13 to 2.16 Å", "O2": "1 P at 1.50 Å and 1 Au at 2.00 Å (P–O–Au 128°)"}, "lowest_mixture_of_other_formulas": [{"formula": "NpP2O7", "space_group": "P2_1/c", "share_of_atoms": 0.417, "formation_energy_eV_per_atom": -2.81, "structure_is_by_analogy": true}, {"formula": "NpO(PO4)", "space_group": "P-1", "share_of_atoms": 0.292, "formation_energy_eV_per_atom": -2.887, "structure_is_by_analogy": true}, {"formula": "AuPO4", "space_group": "C2/c", "share_of_atoms": 0.25, "formation_energy_eV_per_atom": -1.435, "structure_is_from": "the Materials Project"}, {"formula": "Au", "share_of_atoms": 0.042}], "energy_above_that_mixture_meV_per_atom": 84}, "structure": {"cell": {"a": 5.297, "b": 5.488, "c": 8.416, "alpha": 76.34, "beta": 77.21, "gamma": 62.29}, "sites": [["Au", "1a", 0, 0, 0], ["Np", "1b", 0, 0, 0.5], ["P", "2i", 0.3005, 0.2972, 0.7088], ["O", "2i", 0.1809, 0.205, 0.593], ["O", "2i", 0.1806, 0.2557, 0.8873], ["O", "2i", 0.2317, 0.6075, 0.6494], ["O", "2i", 0.367, 0.8717, 0.3158]], "relaxed_in": "r²SCAN", "before_relaxation": {"source": "a calculated one from the Alexandria database", "space_group": "C2/m", "cell": {"a": 9.504, "b": 5.613, "c": 8.931, "beta": 106.45}, "sites": [["Au", "2a", 0, 0, 0], ["Np", "2c", 0, 0, 0.5], ["P", "4i", 0.2873, 0, 0.2952], ["O", "4i", 0.1737, 0, 0.3926], ["O", "4i", 0.2152, 0, 0.1204], ["O", "8j", 0.1131, 0.2765, 0.6563]]}}, "notes_on_the_results": {"notes": ["The crystal's relaxation began in space group C2/m with 12 atoms in the primitive cell, and didn't keep that symmetry.", "Through its 6 O, Np shares corners with 6 P. Through its 4 O, P shares corners with 3 Np. That count leaves out Au.", "Started from a learned potential's guess instead, DFT relaxes the crystal into another form, which isn't clearly lower.", "The formation energy is relative to fcc Au, α-Np, black P (measured enthalpies usually start from red P or else from white P, which lies higher) and O₂ molecules.", "The magnetic order is undecided, since an order that lay near or below parallel spins in rougher runs has no final run on this structure.", "The band gap is indirect, from the zone-boundary point k = (0, 0, 0.5) to the zone-boundary point k = (0, 0.5, 0). Both edges of the gap belong to the majority spin. The least direct gap within one spin lies at the zone-boundary point k = (0, 0.5, 0.5). r²SCAN puts the filled 5f levels of neptunium too high and the empty ones too low, so the real gap may be much wider than r²SCAN's, as it was by 1.5 to 2 eV in our tests of three dioxides. Here k is in the reciprocal axes of the conventional cell."]}, "run_times": {"relaxation_and_ground_state": ["The learned potential PET-OMat, first guess at the structure, which DFT may not use (12 atoms): 9 s on 4 vCPUs (AMD EPYC).", "r²SCAN single point, 8 runs (12 atoms): from 20 s (96 k-points, light settings) to 2.8 min (108 k-points, spin-polarised, light settings) on 4 vCPUs (Intel Xeon), summing to 10 min.", "r²SCAN single point, 57 runs (spin-polarised): from 16 s (12 atoms, 192 k-points) to 10 min (24 atoms, 80 k-points) on 16 vCPUs, summing to 1.7 h.", "r²SCAN single point (48 atoms, 48 k-points, spin-polarised, light settings): 10 min on 32 vCPUs (Intel Xeon).", "r²SCAN relaxation, 10 runs (spin-polarised): from 34 s (12 atoms, 96 k-points, 5 steps) to 26 min (24 atoms, 48 k-points, 11 steps) on 16 vCPUs, summing to 76 min.", "r²SCAN relaxation, 3 runs (24 atoms, spin-polarised): from 11 min (48 k-points, 8 steps) to 16 min (80 k-points, 8 steps) on 32 vCPUs (Intel Xeon), summing to 41 min.", "r²SCAN relaxation, with its SCF unconverged, 2 runs (24 atoms, 48 k-points, spin-polarised): 93 s to 3.4 min each on 16 vCPUs (Intel Xeon).", "r²SCAN single point with band energies, 3 runs (12 atoms, spin-polarised): from 41 s (75 k-points, bands at 18 k-points) to 2.6 min (210 k-points, bands at 350 k-points) on 16 vCPUs, summing to 4.0 min.", "r²SCAN+SOC single point with band energies, 2 runs (12 atoms, 75 k-points): 4.3 min (bands at 18 k-points) and 7.4 min (with a search for the band edges over many further k-points) on 16 vCPUs (Intel Xeon).", "Together these used 81 vCPU-hours."]}}